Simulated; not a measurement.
{"formula": "YIrAl5", "space_group": "P4/mmm", "property": "phonon-limited electrical resistivity", "method": {"name": "Harmonic phonons and their coupling to the electrons by linear response in r²SCAN, without spin–orbit coupling, and then the Boltzmann equation, whose result our own script scales to the converged plasma energy", "program": "dft", "known_error": "In our tests it gave 0.35 to 1.6 times the measured resistivities of 37 compounds, and typically 0.85 times."}, "notes": ["The mesh of phonons stands for a supercell 13 Å wide. The electrons' smearing of 0.4 eV, with which the phonons were calculated, can hide a weak charge-density wave. For the sums over the Fermi surface, the phonons and their coupling were interpolated onto a much denser mesh.", "The resistivity that is given without an axis is the inverse of the conductivity's mean over directions, the mean free path is a mean too, and the plasma energy a root mean square.", "The mean free path isn't scaled to the converged plasma energy, and its convergence with the mesh for the Fermi surface wasn't checked. With an eighth of the points on the mesh for the Fermi surface, the resistivity comes out within 1%, and the wire's differs by under 1%. The full mesh's density of states is within 3% of the converged one. The phonons' own mesh wasn't refined. At q = (0.5, 0, 0), q = (0.5, 0, 0.5), q = (0.5, 0.5, 0) and q = (0.5, 0.5, 0.5) in the reciprocal axes of the cell that is given, where a distortion would double the primitive cell, the phonons are merely interpolated, so an instability there could be missed.", "Spin–orbit coupling is left out, which may matter with Ir.", "In our tests on 20 superconductors, λ in r²SCAN was typically 1.5 times the value inferred from experiment."], "values": {"resistivity_300K_microohm_cm": 12, "resistivity_by_axis_300K_microohm_cm": {"a": 9.8, "c": 25}, "resistivity_rise_300K_percent_per_K": 0.38, "resistivity_77K_microohm_cm": 1.6, "resistivity_of_8nm_wire_along_best_of_three_axes_300K_microohm_cm": 23, "current_weighted_mean_free_path_300K_nm": 16, "drude_lifetime_300K_fs": 18, "electronic_thermal_conductivity_by_wiedemann_franz_300K_W_per_m_K": 59, "plasma_energy_eV": 4.7, "plasma_energy_by_axis_eV": {"a": 5.3, "c": 3.3}, "root_mean_square_fermi_speed_1e6_m_per_s": 0.81, "states_of_both_spins_at_fermi_level_per_eV_per_atom": 0.23, "electron_phonon_coupling_lambda": 0.25, "transport_electron_phonon_coupling": 0.25, "phonon_energy_below_which_half_of_the_transport_coupling_lies_meV": 21, "phonon_energy_below_which_half_of_the_resistivity_at_77K_lies_meV": 16}, "structure": {"cell": {"a": 4.282, "c": 6.9}, "sites": [["Y", "1a", 0, 0, 0], ["Ir", "1b", 0, 0, 0.5], ["Al", "1c", 0.5, 0.5, 0], ["Al", "4i", 0, 0.5, 0.3061]], "relaxed_in": "r²SCAN", "starting_structure": "a calculated one from the Alexandria database"}, "ground_state": {"method": "r²SCAN", "program": "dft", "energy_above_hull_meV_per_atom": 25, "magnetic_order": "none"}, "notes_on_the_results": {"notes": ["In μΩ cm, the resistivity is 1207 times the transport coupling, λ_tr, over the square of the plasma energy in eV, times 0.93 for how fully 300 K excites the phonons, and times 0.97 for the rest: the current favours the states that scatter least, and the bands change within kT of the Fermi level. The rise with temperature and the value at 77 K are by Ziman's formula, which at 77 K lay 10 to 80% above the full Boltzmann equation in our tests.", "The wire is a square one along a, the best of three directions at right angles, whose walls scatter every electron diffusely. Wires in other directions may differ: in our two tests on cubic metals, they gave up to 7% more in NiAl, and about twice as much in ReO₃."]}, "run_times": {"this_property": ["r²SCAN single point, 2 runs (7 atoms): 6 s (72 k-points) and 12 s (640 k-points) on 4 vCPUs (Intel Xeon).", "r²SCAN relaxation (7 atoms, 294 k-points, 3 steps): 15 s on 4 vCPUs (Intel Xeon).", "r²SCAN DFPT electron–phonon coupling with its ground state, Boltzmann resistivity and Eliashberg equations (7 atoms, 486 k-points, 18-point q-mesh, 9,216-point fine k- and q-mesh): 4.7 min on 60 vCPUs (Intel Xeon).", "Together these used 4.7 vCPU-hours."]}}